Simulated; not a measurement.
{"formula": "VCoPdPt", "space_group": "I-4m2", "property": "electric field gradients and quadrupole couplings", "method": {"name": "r²SCAN", "program": "our DFT code", "known_error": "These runs use our DFT code's usual PAW data, as the ground state did."}, "notes": ["The gradients are for atoms at rest. Vzz is the tensor's principal value of largest size. A coupling is the size of eQVzz/h, for the isotope's tabulated quadrupole moment Q (Stone, IAEA, INDC(NDS)-0833, 2021).", "Spin–orbit coupling is left out, which can move the gradients at and beside Pt. In our tests it moved some heavy elements' by next to nothing, and Bi's in Bi₂Se₃ by over half.", "We haven't compared a gradient at Pt with measurement, so the known error doesn't cover it.", "The gradients are those of the magnetic state, whose order, uneven filling of the orbitals or slight distortion can give a site a gradient or an asymmetry that the structure's symmetry forbids. Where it makes a site's atoms differ, the largest is given. An NQR line leaves out the hyperfine field of that order, which would split it.", "The remaining notes are on the crystal's structure and ground state.", "r²SCAN puts the magnetic metals Cr, Fe and Co too low in energy beside many of their compounds, so one that has been made can seem unstable, most of all where that element is among its competing phases.", "r²SCAN can give a metal moments that are too large, or that the real one lacks, and can choose the wrong order."], "caution": "Some of these results are doubtful; see the notes after them.", "values": {"sites": {"V": {"Vzz_1e21_V_per_m2": -0.03}, "Co": {"Vzz_1e21_V_per_m2": 4.34, "asymmetry": 0.0, "isotope": "59Co", "quadrupole_coupling_size_MHz": 44.1, "highest_NQR_line_MHz": 9.44}, "Pd": {"Vzz_1e21_V_per_m2": -6.79, "asymmetry": 0.0, "isotope": "105Pd", "quadrupole_coupling_size_MHz": 108, "highest_NQR_line_MHz": 32.5}, "Pt": {"Vzz_1e21_V_per_m2": 0.62, "asymmetry": 0.0, "Vzz_axis": "along c"}}}, "structure": {"cell": {"a": 3.802, "c": 7.595}, "sites": [["V", "2a", 0, 0, 0], ["Co", "2c", 0, 0.5, 0.25], ["Pd", "2b", 0, 0, 0.5], ["Pt", "2d", 0, 0.5, 0.75]], "relaxed_in": "r²SCAN", "starting_structure": "a calculated one from the Alexandria database"}, "ground_state": {"method": "r²SCAN", "program": "our DFT code", "energy_above_hull_meV_per_atom": 83, "magnetic_order": "ferrimagnetic"}, "notes_on_the_results": {"notes": ["At Pt, a coarser mesh of k-points changes the gradient by 6%.", "By Löwdin's projections in our DFT code, Pt's d orbitals hold 8.99 electrons, and dxy + dx²−y² − (dxz + dyz)/2 − dz² is +0.03, with z along the axis of Vzz. These counts move charge from anions to cations, so they compare only between sites with like neighbours, and to about 0.03 electron. A positive imbalance makes Vzz more positive, but uneven p orbitals, which aren't counted, often outweigh it.", "The gradient at Pd and Pt is what is left of large parts that cancel. In our repeats of gradients over 0.3 × 10²¹ V/m² that passed our other checks, our DFT code's and VASP's sizes differed by over a quarter at 3 of 36 sites of Pd.", "At V, Co and Pd, a coarser mesh of k-points may change the gradient by up to a quarter, or by 0.04 × 10²¹ V/m² where it is small.", "At V the asymmetry comes out as 0.00, and 51V's coupling and highest NQR line as 0.038 and 0.008 MHz. Only Vzz is given as a value, and it shows only that the gradient is near zero, since in a metal so small a one may be mostly the k-mesh's noise."]}, "run_times": {"this_property": ["Our DFT code, r²SCAN single point with electric field gradients (4 atoms, 18,000 k-points, spin-polarised): 3.1 min on 16 vCPUs (Intel Xeon).", "Our DFT code, r²SCAN single point with electric field gradients on a coarser k-mesh as a check (4 atoms, 7,776 k-points, spin-polarised): 2.8 min on 4 vCPUs (Intel Xeon).", "Our DFT code, r²SCAN single point (4 atoms, 3,888 k-points, spin-polarised): 94 s on 4 vCPUs (AMD EPYC).", "Together these used 68 vCPU-minutes."]}}